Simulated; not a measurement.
{"formula": "CaPdF4", "space_group": "I4/mcm", "property": "phonon-limited carrier mobility", "of": {"carriers": "electrons"}, "method": {"name": "Iterated Boltzmann equation with all phonons and electron–phonon matrix elements in PBEsol at the structure given, dipoles and quadrupoles included, on bands that our own script fitted to HSE06's, without spin–orbit coupling", "program": "ABINIT 10.8.3, and our DFT code for HSE06's bands"}, "notes": ["The conductivity mass is the harmonic mean over three axes.", "Values without an axis are means over directions.", "The acoustic phonons' share is that of the resistivity's mean over directions, on the coarser mesh of wavevectors.", "The remaining notes are on the crystal's structure and ground state.", "In our tests on compounds of Rh, Ir, Pd, Pt or Au with oxygen or a halogen, the gap in r²SCAN was typically 30 to 50% narrower than HSE06's, which may itself be too wide."], "caution": "Some of these results are doubtful; see the notes after them.", "values": {"drift_mobility_300K_cm2_per_V_s": 3.8, "drift_mobility_by_axis_300K_cm2_per_V_s": {"a": 2.4, "c": 6.6}, "weighted_mobility_300K_cm2_per_V_s": 27, "diffusion_coefficient_300K_cm2_per_s": 0.098, "momentum_relaxation_time_300K_fs": 4.3, "acoustic_branches_share_of_resistance_to_nearest_5_percent": 0, "conductivity_mass_300K_in_electron_masses": 2.0, "conductivity_mass_by_axis_300K_in_electron_masses": {"a": 3.4, "c": 1.1}, "density_of_states_mass_of_all_valleys_300K_in_electron_masses": 3.7, "effective_density_of_states_300K_1e19_per_cm3": 18, "modelled_seebeck_coefficient_at_1e18_per_cm3_300K_microvolt_per_K": -600, "modelled_highest_power_factor_300K_microwatt_per_cm_K2": 2.5, "electronic_permittivity": 2.6, "static_permittivity": 6.5, "highest_phonon_energy_meV": 70}, "structure": {"cell": {"a": 5.529, "c": 10.527}, "sites": [["Ca", "4a", 0, 0, 0.25], ["Pd", "4d", 0, 0.5, 0], ["F", "16l", 0.1766, 0.6766, 0.136]], "relaxed_in": "r²SCAN", "starting_structure": "a calculated one from the Materials Project"}, "ground_state": {"method": "r²SCAN", "program": "our DFT code", "energy_above_hull_meV_per_atom": 8, "magnetic_order": "none"}, "notes_on_the_results": {"notes": ["The power factor isn't converged with the carriers' mesh of wavevectors.", "At their thermal speed the carriers would travel less than 0.5 nm between collisions, so transport in bands, which the calculation assumes, doesn't hold.", "The electrons lie in two valleys at the zone-boundary point k = (0.5, 0.5, 0) in the cell's reciprocal vectors.", "The permittivities are PBEsol's, with its gap widened by 2.53 eV, as much as HSE06 widens it between PBEsol's edges. 1/ε∞ − 1/ε₀, together with the polar phonons' energy, sets how strongly those of long wavelength scatter. At shorter wavelengths the scattering keeps more of PBEsol's own screening.", "The Seebeck coefficient and the power factor are from a model with these carriers alone, in which the conductivity is a power of the energy, fitted to the Boltzmann equation's solution. The power factor is the highest within the doping that the model covers, at about 2 × 10²⁰ per cm³. The model leaves out scattering by dopants, screening by their carriers, and phonon drag. In our tests on 19 samples of seven crystals, within the doping that it covers, it gave 0.3 to 1.4 times the measured Seebeck coefficients, and typically 0.8 times. It gave 1.2 to 6 times four measured power factors. Whether a crystal with so wide a gap can be doped that far isn't calculated. With a third as many wavevectors the power factor is 28% higher, so it isn't converged and is probably too high.", "With PBEsol's own bands (conductivity mass 2 mₑ) and electronic permittivity (3.1), the mobility would be about the same. With a third as many wavevectors for the carriers, the mobility is 12% higher, so a finer mesh would probably lower it further. That is for the mean. The coarser mesh gives 2.7 in the basal plane and 7.3 along c.", "The electrons are scattered so strongly that they may be trapped as polarons and hop. Their mobility would then be far lower than this.", "The remaining notes are on the crystal's structure and ground state.", "Learned potentials relaxed some other structures of this formula and put them higher, and DFT didn't calculate them, so one may still be lower."], "on_the_method": {"known_error": "It leaves out defects, dopants, polarons and two-phonon scattering, and our tests, in which ten mobilities came out 0.7 to 3.2 times those measured, had no carriers as slow as these."}}, "run_times": {"this_property": ["ABINIT, PBEsol search for band valleys with its ground state (12 atoms): 23 min on 32 vCPUs (AMD EPYC).", "ABINIT, PBEsol DFPT electron–phonon coupling with its ground state and iterative Boltzmann mobilities (12 atoms, 3×3×3 q-mesh, k-meshes up to 14×14×14 near the band edge): 9.5 h on 60 vCPUs (Intel Xeon)."]}}